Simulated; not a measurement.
{"what": "One Cl atom of 25 eV hits a rearranged form of amorphous SiO₂ with F, along the normal, as an ion from a plasma would", "aimed_at": "a point 0.1 Å from the highest Si atom", "series": "Other records change one of the energy, the projectile, the angle, the aim and the surface.", "method": "Born–Oppenheimer dynamics on r²SCAN forces from plane-wave PAW DFT in VASP, at a cutoff of 400 eV, with the PAW files O_GW_new, Si_GW, H_GW, F_GW_new and Cl_h, the Γ point, Gaussian smearing of 0.08 eV and no dipole correction. Our script moved the atoms by velocity Verlet, with a varying time step. The slab was relaxed in r²SCAN, to forces of 0.12 eV/Å, and starts at rest, with no thermal or zero-point motion. The Cl arrives as a neutral atom with 25 eV far from the surface, and stands for an ion that has been neutralised on its way in. It starts spin-polarised, and the total spin is free to change. The atoms at the slab's back are on weak springs, with friction and a mass of at least 16 daltons, so that they take up the shock as a deep solid would. Atoms over 6.8 Å to the side of the first contact have a weaker friction, which takes up what would have spread sideways, unless the projectile has touched them or they're off their sites. Spin-polarised states are tried as atoms come loose. They're also tried every 70 steps while a bond is broken. From 74 fs on, up to 32 more trials come every four steps while a recoil of B, C, N, O, S, Se, Mo or W that has been torn from its bonds has no moment, or has come back with a high spin (when a lower one is tried), and up to 20 of them every ten steps while a bond is broken and there's no spin. A torn recoil counts as loose. If a trial's state is lower, and the atom or group that gains the moment is loose, that gets the difference back as motion, having been pulled back by too high a state. Otherwise the difference is lost. Whatever comes clear of the slab is taken out of the cell, and its energy is corrected for the rest of its way by calculating it and the slab apart. The run ends 60 fs after the last atom had 1 eV or was on its way out, or at a limit of time or steps. It goes on for up to 510 fs after the hardest collision while a halogen, or a projectile heavier than He, is driven in and most of the energy is potential, since it may then rebound. This one first stopped at 243 fs, and was continued in case a displaced atom had been slow only at its turning point. If a bond has changed, an atom other than H is over 2 Å from its place, or the slab has gained or lost an atom, it's then relaxed with its back held, which is a sudden quench. But this flight was stopped early, at 282 fs, and wasn't relaxed, so its greatest and closest values are those up to then. Any relaxation among its runs was at its first stop, and was set aside.", "surface": "The slab was cut from a glass that the learned potential PET-MAD-S 1.6 quenched from the melt, and that r²SCAN+rVV10 relaxed to zero stress. Its lower part is held, and the cut bonds there are capped with H or OH. That potential chose which silanols to condense, and annealed the top, and r²SCAN+rVV10 then chose among several forms. F took the place of every silanol's OH, and one Si bears two. This is one patch of 1.5 nm² of one glass, whose sites differ from each other and from other patches'. It has strained small rings, and hollows about 5 Å deep. Its highest filled level lies at its back. All that, and any count in its name, describes the surface as it was first made. A further search with nothing added, on learned potentials and then in DFT, found a rearranged form, which is the start here. Its energy against the first, in eV a cell, is -1.61 in r²SCAN+rVV10, -1.81 in RPBE and -1.60 in rev-vdW-DF2. Back bonds broken: 3 Si–O. New ones: 3 Si–O. A real surface needn't have this form. For this impact it was repeated sideways, to 2 times the area. The cell is Si₅₈O₁₀₈F₁₂H₁₂, over 290 Å², and 10.7 Å thick. Here only 38 atoms count as its back, and the rest are free.", "known_errors": "This is one trajectory, and no yield or mean. The first collision changes smoothly with the aim and the energy, but what leaves and what damage stays can change wholly with a shift of a few tenths of an Å, as a real surface's vibrations would bring. The surface is undamaged, where one under a plasma is soon disordered. The electrons stay in their ground state, so an ion's neutralisation energy and any heating of the electrons are left out. Along the part of its path that lies no more than 1 Å outside the slab, Lindhard and Scharff's formula puts the projectile's loss to them at 0.4 eV (2% of its energy), which is only a rough guide for so slow an atom, and ignores the slab's gap, which should lessen it. The usual cells' sizes and frictions were tested with the learned potential NEP89 and a ZBL repulsion, on 780 impacts of Ar at 25 to 75 eV on 13 surfaces, against cells of about 800 to 1,500 atoms, which for the amorphous ones were wider but no deeper. The projectile's fate was the same in 97%, and the energy that it kept differed by a mean 0.4% of the impact's. Where either cell lost an atom off its top, both lost as many in about 70%. The counts of broken bonds differed by 28% of their mean. This sort of impact hasn't been checked against measurements.", "doubts": ["Some of these results are doubtful; see the notes after them."], "depths": "Depths count down from the host's top, which is the highest atom of its own elements in the slab at rest, outside any loose molecule, and are negative above that. Bonds are judged by distance.", "first_atoms_near_the_line_of_flight_in_r²SCAN": [{"atom": "F", "depth_Å": -0.84, "off_the_line_by_Å": 0.89, "bonded_to": "1 Si", "its_shortest_bond_Å": 1.57, "Bader_charge_e": -0.82}, {"atom": "Si", "depth_Å": 0.43, "off_the_line_by_Å": 0.1, "bonded_to": "3 O and 1 F", "its_shortest_bond_Å": 1.57, "Bader_charge_e": 3.24}, {"atom": "O", "depth_Å": 0.0, "off_the_line_by_Å": 1.64, "bonded_to": "2 Si", "its_shortest_bond_Å": 1.61, "Bader_charge_e": -1.61}, {"atom": "O", "depth_Å": 0.82, "off_the_line_by_Å": 1.48, "bonded_to": "2 Si", "its_shortest_bond_Å": 1.61, "Bader_charge_e": -1.61}], "outcome_in_r²SCAN": "The Cl hasn't left by the end, when it's 1.1 Å above the host's top, with 0.4 eV of kinetic energy. It's going up, with 0.2 eV along the normal. It's then within a bond's length of 1 Si. Nothing leaves within 282 fs. The computing time ran out before the impact was over, so the slab wasn't relaxed.", "the_trajectory_in_r²SCAN": {"fs": 282, "steps": 182, "the_projectile's_greatest_depth_Å": -0.46, "its_closest_approaches_Å": {"F": 1.5, "O": 1.94, "Si": 1.66}, "greatest_kinetic_energy_of_one_of_the_slab's_atoms_eV": {"O": {"in_the_trajectory": 1.57, "from_a_head-on_collision_of_two_free_atoms": 21.43}, "Si": {"in_the_trajectory": 2.81, "from_a_head-on_collision_of_two_free_atoms": 24.66}, "F": {"in_the_trajectory": 10.36, "from_a_head-on_collision_of_two_free_atoms": 22.72}}, "where_the_energy_is_at_the_end_eV": {"the_motion_of_all_that_left": 0.0, "the_motion_of_all_that_stayed": 7.27, "potential_energy": 11.31, "taken_up_by_friction": 6.76, "lost_by_the_total's_error": -0.34}, "some_steps": {"columns": ["fs", "the projectile's depth, Å", "its kinetic energy, eV", "its nearest atom, Å", "the slab's kinetic energy, eV", "the potential energy, eV"], "rows": [[0.8, -3.95, 25.05, "F 3.24", 0.0, -0.05], [6.2, -3.32, 25.06, "F 2.63", 0.0, -0.05], [11.6, -2.7, 24.47, "F 2.05", 0.01, 0.53], [17.2, -2.07, 19.69, "F 1.58", 0.67, 4.66], [24.0, -1.47, 11.47, "F 1.64", 7.8, 5.72], [32.3, -1.0, 3.85, "Si 1.66", 12.66, 8.5], [35.0, -0.94, 2.41, "Si 1.71", 13.78, 8.81], [54.9, -1.05, 1.7, "Si 2.46", 13.98, 9.25], [117.3, -0.97, 0.52, "Si 2.63", 9.64, 14.55], [158.0, -0.46, 0.28, "Si 1.99", 9.42, 13.84], [198.7, -0.51, 0.04, "F 2.41", 8.58, 13.18], [281.9, -1.1, 0.4, "Si 2.22", 6.88, 11.31]]}}, "the_hardest_collision": {"about": "The step with the greatest force on the projectile, before anything had left. Its potential energy counts from the slab at rest and the projectile far away, and is a single point in each method on r²SCAN's structures.", "fs": 32.3, "depth_Å": -1.0, "nearest_atom": "Si", "distance_Å": 1.66, "r²SCAN_force_eV_per_Å": 23.5, "the_projectile's_kinetic_energy_eV": 3.85, "potential_energy_eV": {"r²SCAN": 8.5, "r²SCAN+rVV10": 8.39, "PBEsol": 7.79, "RPBE": 8.74}, "the_methods'_spread": "0.95 eV, which is 4% of the impact's energy"}, "starting_structure": {"about": "36 atoms at and beneath the first contact, relaxed in r²SCAN. All places are in Cartesian Å, with x and y from the aim, and z from the host's top. The line of flight crosses x = y = 0 at z = -0.43.", "cell": [[11.864, 12.041, 0.0], [-12.232, 12.041, 0.0], [0.0, 0.0, 24.7]], "r²SCAN_gap_on_these_k-points_eV": 6.52, "atoms": ["F 0.50 -0.74 0.84", "F -3.69 2.02 0.21", "O -1.56 0.50 0.00", "Si -0.09 -0.03 -0.43", "F 3.45 0.91 -0.51", "Si -2.84 1.12 -0.76", "O 0.88 1.19 -0.82", "O 2.52 3.25 -1.22", "O -3.81 -0.07 -1.27", "Si 2.33 1.65 -1.35", "F -3.66 -2.64 -1.39", "O -0.21 -1.11 -1.64", "O -2.27 1.99 -1.99", "O -3.66 4.17 -2.00", "Si -3.74 -1.34 -2.26", "Si 2.75 4.45 -2.29", "O 1.31 5.00 -2.78", "Si -2.58 3.32 -2.86", "O 2.48 1.29 -2.91", "Si -0.78 -1.40 -3.13", "O -1.18 4.07 -3.13", "O -5.10 -1.45 -3.13", "O -2.39 -1.25 -3.16", "O 4.81 0.17 -3.39", "O -0.34 -2.90 -3.55", "O 3.59 3.91 -3.60", "Si 0.00 5.01 -3.73", "Si 3.38 0.58 -4.04", "O -0.12 -0.36 -4.19", "O -3.24 2.88 -4.27", "O -4.75 0.74 -4.32", "Si -0.84 -4.14 -4.48", "O 2.50 -0.69 -4.56", "Si 1.06 -0.43 -5.29", "O 1.18 0.94 -6.14", "O 0.75 -1.59 -6.35"]}, "notes_on_the_results": {"doubts": ["The run reached its limit of computing time at 282 fs, so more might yet have happened."]}, "run_times": ["r²SCAN relaxation in VASP, 2 runs (190 atoms): 3,731 to 4,796 s each on 32 vCPUs (AMD EPYC, Intel Xeon).", "single points of a free atom or molecule in VASP, in several spin states (r²SCAN) (1 atoms): 28 s on 16 vCPUs (AMD EPYC).", "a leg of a r²SCAN trajectory in VASP, 16 runs (191 atoms): 7,419 to 21,703 s each on 32 vCPUs (AMD EPYC, Intel Xeon).", "r²SCAN relaxation in VASP, after an impact, 2 runs (191 atoms): 8,943 to 15,018 s each on 32 vCPUs (AMD EPYC).", "single points in VASP (r²SCAN, r²SCAN+rVV10, PBEsol, RPBE), 2 runs (190 to 191 atoms): 1,447 to 1,723 s each on 32 vCPUs (AMD EPYC).", "single points of a free atom or molecule in VASP, in several spin states (r²SCAN, r²SCAN+rVV10, PBEsol, RPBE) (1 atoms): 68 s on 16 vCPUs (AMD EPYC).", "r²SCAN single point in VASP, with Bader's charges by critic2 (190 atoms): 680 s on 32 vCPUs (AMD EPYC)."]}